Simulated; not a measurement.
{"formula": "MnSc2SnO6", "space_group": "R3", "property": "Mössbauer parameters", "of": {"nucleus": "119Sn"}, "method": {"name": "r²SCAN", "program": "dft", "known_error": "In our tests its isomer shifts missed 27 measured ones by 0.12 mm/s on average, and its splittings were typically a quarter off, and too large for tin(II)."}, "notes": ["Those differ slightly, which adds to the error of any difference between the runs, and can by itself fail a check.", "The parameters are for atoms at rest. Velocities are for the γ ray of 23.87 keV. They are calculated without the U, on the structure and in the magnetic order that r²SCAN+U gave. The splitting has the sign of eQVzz, for the excited level's tabulated quadrupole moment Q of −132 mb (Stone, IAEA, INDC(NDS)-0833, 2021).", "The hyperfine field rests on the calculated magnetic order, leaves out its orbital and dipolar parts, and isn't given as a value. At Sb in Pd₂MnSb it was 15% too large (Phys. Rev. C 13, OSTI 7362589).", "The isomer shift is against CaSnO₃ or SnO₂, from the density at the nucleus by a straight line that is fitted to the measured shifts of 27 sites. How well it ranks similar crystals hasn't been tested.", "Spin–orbit coupling is left out, which can move the gradients at and beside Sn. In our tests it moved some heavy elements' by next to nothing, and Bi's in Bi₂Se₃ by over half.", "The gradients are those of the magnetic state, whose order, uneven filling of the orbitals or slight distortion can give a site a gradient or an asymmetry that the structure's symmetry forbids.", "The remaining notes are on the crystal's structure and ground state.", "In our tests on oxides of divalent Mn or Ni, the gap in r²SCAN with a U was mostly too narrow, by up to 1.8 eV.", "r²SCAN+U can choose the wrong magnetic order, or give one to a crystal that really has none."], "values": {"sites": {"Sn": {"isomer_shift_mm_per_s": 0.22, "quadrupole_splitting_mm_per_s": -0.23, "Vzz_1e21_V_per_m2": 2.76, "asymmetry": 0.0, "Vzz_axis": "along c", "contact_hyperfine_field_T": null}}}, "structure": {"cell": {"a": 5.352, "c": 14.373}, "sites": [["Mn", "3a", 0, 0, 0], ["Sc", "3a", 0, 0, 0.2164], ["Sc", "3a", 0, 0, 0.7188], ["Sn", "3a", 0, 0, 0.5111], ["O", "9b", 0.0044, 0.3122, 0.1152], ["O", "9b", 0.0486, 0.6811, 0.2781]], "relaxed_in": "r²SCAN+U (U = 1.7 eV on Mn)", "starting_structure": "a calculated one from the Alexandria database"}, "ground_state": {"method": "r²SCAN+U", "program": "dft", "energy_above_hull_meV_per_atom": 35, "magnetic_order": "antiferromagnetic"}, "notes_on_the_results": {"notes": ["At Sn the calculation gives a contact hyperfine field of size 7.7 T.", "By Löwdin's projections, Sn's valence shell holds 0.83 s and 1.52 p electrons, of which the p orbital along the axis of Vzz holds 0.50 electrons, and the two across it 0.51 each on average. These counts move charge from anions to cations, so they compare only between sites with like neighbours, and to about 0.03 electron. In our tests an imbalance of under 0.2 electron followed the gradient poorly. In a few test crystals an s electron was worth about +3.6 mm/s of shift, and a p electron −0.4."]}, "run_times": {"this_property": ["r²SCAN single point, 2 runs (20 atoms, spin-polarised): 17 s (36 k-points) and 26 s (168 k-points) on 16 vCPUs (AMD EPYC).", "r²SCAN single point with electric field gradients (20 atoms, 168 k-points, spin-polarised): 59 s on 16 vCPUs (AMD EPYC).", "r²SCAN single point (20 atoms, 168 k-points, spin-polarised): 77 s on 16 vCPUs (AMD EPYC).", "Together these used 48 vCPU-minutes."]}}